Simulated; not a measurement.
{"formula": "TiTa2Cr", "space_group": "P4/mmm", "property": "magnetic ground state among collinear orders", "method": {"name": "r²SCAN", "program": "dft", "known_error": "On metals of V to Ni other than oxides and halides in our tests, it told rightly whether a magnet has a net moment or is an antiferromagnet in 82 of 96, made strong magnets' net moments 14% too large on average, and gave moments to 13 of 22 that have no magnetic order. Its competing phases and elements may have used any of our builds. Put on one zero, their energies agreed within 0.13 meV per atom in nine of ten, but about one magnetic run in fifty ended in another state."}, "notes": ["The moments are spins alone, and a site's is that within a sphere whose radius is about 0.4 of its atom's shortest bond.", "The values with spin–orbit coupling rest on a further run, with no atom moved and the spins started along c. All the others leave it out.", "r²SCAN puts the magnetic metals Cr, Fe and Co too low in energy beside many of their compounds, so one that has been made can seem unstable, most of all where that element is among its competing phases.", "Plain r²SCAN's moments in the antiferromagnetic metals that we tested were about right where the measured ones are large, but 1 to 2 μB too high where those are about 2 μB or less. Plain r²SCAN also gives moments, small or large, to many metals that have no magnetic order."], "caution": "Some of these results are doubtful; see the notes after them.", "values": {"magnetic_order": "antiferromagnetic", "kind_of_order_is_decided_in_this_method": false, "net_moment_μB_per_formula_unit": 0.0, "site_moments_μB": {"Ta": [0.06, -0.06], "Cr": [0.63, -0.63]}, "with_spin_orbit": {"sizes_of_spin_moments_μB": {"Cr": 0.61}}, "without_it_on_the_same_k_points": {"sizes_of_spin_moments_μB": {"Cr": 0.62}}, "list_of_orders": [{"order": "the ground state's order (spins opposed in all of the Cr–Cr pairs at 6.65 Å)", "energy_meV_per_magnetic_atom": -16.2}, {"order": "parallel spins", "energy_meV_per_magnetic_atom": -11.1}, {"order": "no moments", "energy_meV_per_magnetic_atom": 0}]}, "structure": {"cell": {"a": 3.115, "c": 6.653}, "sites": [["Ti", "1a", 0, 0, 0], ["Ta", "2h", 0.5, 0.5, 0.2741], ["Cr", "1b", 0, 0, 0.5]], "relaxed_in": "r²SCAN", "starting_structure": "a calculated one from the Alexandria database"}, "ground_state": {"method": "r²SCAN", "program": "dft", "energy_above_hull_meV_per_atom": 107}, "notes_on_the_results": {"notes": ["By their coarse meshes of k-points, the list's energies can be several meV off.", "The magnetic order is undecided, since the lowest states are too close to rank with confidence. One of them has a net moment of 0.7 μB per formula unit, and the values are for another. Spins are parallel out to 6.23 Å, and opposed in all of the Cr–Cr pairs at 6.65 Å and in none at 6.97 Å. The spins form alternating (001) layers, 6.7 Å apart.", "This is the lowest state found from 12 collinear starts. The list's distances and energies, per Cr, are from rougher runs with fewer k-points, on the structure relaxed from parallel spins. With the two compared states relaxed and with the full k-points, this state lies 3.7 meV per Cr below parallel spins."]}}